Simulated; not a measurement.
{"reaction": "Sc(dmp)3 → Sc(dmp)2 + dmp", "what": "Loss of dmp from tris(3-dimethylaminopropyl)scandium as a radical, in the gas", "ligands": {"dmp": "3-dimethylaminopropyl"}, "about": "Each species is calculated as one uncharged molecule in vacuum, in its lowest form found, whatever its form in a real solid, liquid or vapour. Molecules are chosen to fill series, and some have never been made.", "series": ["Loss of dmp from M(dmp)3 as a radical, in the gas", "Loss of X from ScX3 as a radical, in the gas"], "method": {"program": "The DFT code, in Gaussian basis sets, with all electrons and scalar relativity (X2C).", "structures": "Shapes, conformers and spins were searched with the learned potential OrbMol-v2. The lowest few of each spin were then relaxed in PBE0-D3(BJ), which also gave the harmonic vibrations. That used x2c-TZVPPall on C and H, and the energies' basis on other atoms.", "energies": "Single points on those structures, each with a search for lower electronic states, in x2c-TZVPPall (quadruple zeta from K on) with added diffuse functions, and with no counterpoise correction. Open shells are unrestricted, and so is a singlet where that lowers it. Each species has the spin that is lowest in ωB97M-V, which is the main method. ωB97M(2) is a double hybrid. Its second-order term can fail badly for a partly filled d shell, above all in the first row.", "thermal_terms": "An ideal gas at 1 bar, of rigid rotors with PBE0-D3(BJ)'s unscaled harmonic vibrations. The entropy of modes under about 100 cm⁻¹ is damped by Grimme's formula. Only one conformer counts, so entropies and free energies of floppy molecules are rough. All the methods share these terms, and the spin–orbit shift.", "charges_and_bond_orders": "Intrinsic charges and spin populations come from the DFT code's own form of intrinsic atomic orbitals, and bond orders are Wiberg–Mayer indices in similar orbitals.", "spin_orbit_coupling": "Only degenerate radicals' first-order lowering is counted, from their PBE0 orbitals, or for a free atom from the DFT code's built-in PBE atom."}, "check_against_measurements": "This reaction counts as unchecked, as the check had too few cases like it. On 30 measured transition metals' bond enthalpies (nearly all to F, Cl or methyl, and none of them to Zr or Hf), ωB97M-V is off by a mean of 18 kJ/mol (4.8%), and passes the marks that were set beforehand.", "check_of_the_search": "Of 139 random reactions that were searched again, with 2.5 times the effort and other random starts, 0 of 263 species and 2 of 32 saddles came out over 4 kJ/mol lower. The largest fall in a barrier was 41 kJ/mol (13%). The reaction enthalpies moved by a mean of 0.1 kJ/mol (0.04%). That leaves out 1 whose repeat hadn't ended.", "doubts": ["Some of these results are doubtful; see the notes after them."], "products_less_reactants": {"enthalpy_at_298_K_kJ_per_mol": {"ωB97M-V": 335.6, "PBE0-D3(BJ)": 302.1, "r²SCAN-D4": 286.9, "ωB97M(2)": 332.2}, "agreement": "The 4 values agree on its sign. They span 49 kJ/mol, or 15% of ωB97M-V's.", "its_parts_kJ_per_mol": {"ωB97M-V electronic energy": 348.6, "spin–orbit shift": 0.0, "PBE0-D3(BJ) zero-point energy": -17.7, "heating to 298 K": 4.8}, "PBE0-D3(BJ)_entropy_at_298_K_J_per_mol_K": 248, "ωB97M-V_Gibbs_energy_at_1_bar_kJ_per_mol": {"298 K": 262, "500 K": 211, "700 K": 162}, "D3(BJ)_dispersion's_part_of_PBE0's_value_kJ_per_mol": 46.1}, "the_broken_bond_in_PBE0-D3(BJ)": {"ligand": "dmp", "binds": "by 2 of its 2 possible donor atoms", "distances_Å": {"Sc–C": 2.275, "Sc–N": 2.678}, "sum_of_those_bonds'_orders": 0.78, "ligand's_intrinsic_charge_e": -0.48, "ligand's_Bader_charge_e": -0.67, "electronic_energy_to_part_the_unrelaxed_fragments_kJ_per_mol": 392, "their_relaxation_afterwards_kJ_per_mol": {"the rest": -24, "the ligand": -53}}, "ceilings_on_the_rate": {"method": "A rough ceiling, as no path was searched: the equilibrium constant, times the rate at which the two products would rejoin if every collision of hard spheres 5 Å across did so, and at most kT/h. A barrier to rejoining, a change of spin or the need to line up makes the real rate lower, perhaps by powers of ten. It's the forward rate alone, in the high-pressure limit, so a small molecule at a reactor's pressure can be far slower, and a surface far faster. The rates aren't checked against measurements, and an error of 10 kJ/mol changes one 8-fold at 300 °C. The methods share their entropies, whose error can be tenfold too, and isn't in the spread.", "200 °C": {"log10_of_the_rate_per_s": {"ωB97M-V": -14.4, "PBE0-D3(BJ)": -10.7, "r²SCAN-D4": -9.0, "ωB97M(2)": -14.0}, "spread_across_methods_in_powers_of_ten": 5.4, "in_ωB97M-V": {"set_by": "the products' parting", "ΔH_kJ_per_mol": 335, "log10_of_the_prefactor_of_exp(−ΔH/RT)_per_s": 22.6}}, "300 °C": {"log10_of_the_rate_per_s": {"ωB97M-V": -8.0, "PBE0-D3(BJ)": -4.9, "r²SCAN-D4": -3.5, "ωB97M(2)": -7.7}, "spread_across_methods_in_powers_of_ten": 4.4, "in_ωB97M-V": {"set_by": "the products' parting", "ΔH_kJ_per_mol": 334, "log10_of_the_prefactor_of_exp(−ΔH/RT)_per_s": 22.5}}, "400 °C": {"log10_of_the_rate_per_s": {"ωB97M-V": -3.5, "PBE0-D3(BJ)": -0.9, "r²SCAN-D4": 0.3, "ωB97M(2)": -3.2}, "spread_across_methods_in_powers_of_ten": 3.8, "in_ωB97M-V": {"set_by": "the products' parting", "ΔH_kJ_per_mol": 333, "log10_of_the_prefactor_of_exp(−ΔH/RT)_per_s": 22.4}}}, "species": [{"species": "Sc(dmp)3", "name": "tris(3-dimethylaminopropyl)scandium", "formula": "C15H36N3Sc", "spin": "singlet", "starts_relaxed": {"by the learned potential": 32, "by DFT, until clearly higher": 2}, "in_PBE0-D3(BJ)": {"bonds_to_the_centre": [{"ligand": "dmp", "count": 1, "binds": "by 2 of its 2 possible donor atoms", "distances_Å": {"Sc–C": 2.291, "Sc–N": 2.451}, "sum_of_those_bonds'_orders": 0.85, "ligand's_intrinsic_charge_e": -0.44}, {"ligand": "dmp", "count": 1, "binds": "by 2 of its 2 possible donor atoms", "distances_Å": {"Sc–C": 2.275, "Sc–N": 2.678}, "sum_of_those_bonds'_orders": 0.78, "ligand's_intrinsic_charge_e": -0.48}, {"ligand": "dmp", "count": 1, "binds": "by 2 of its 2 possible donor atoms", "distances_Å": {"Sc–C": 2.268, "Sc–N": 2.467}, "sum_of_those_bonds'_orders": 0.9, "ligand's_intrinsic_charge_e": -0.41}], "angles_degrees": {"C–Sc–C": [99, 110, 147], "C–Sc–N": [71, 76, 87, 91, 112, 156], "N–Sc–N": [88, 114, 153]}, "centre's_charge_e": {"intrinsic": 1.33, "Bader": 1.95}, "dipole_moment_D": 2.46, "highest_filled_level_eV": -4.97, "orbital_gap_eV": 4.67, "zero_point_energy_kJ_per_mol": 1316.3, "entropy_at_298_K_J_per_mol_K": 669, "strongest_harmonic_infrared_bands_[cm⁻¹,km/mol]": [[884, 156], [2933, 126], [2979, 133], [2987, 422], [2997, 341]], "atoms_Å": "Sc 0.000 0.000 0.000; C -0.135 2.287 0.053; C 1.211 2.964 -0.172; C 2.069 2.131 -1.106; N 2.250 0.755 -0.614; C 2.859 -0.069 -1.654; C 3.146 0.745 0.537; H -0.738 2.426 -0.864; H -0.697 2.797 0.846; H 1.735 3.103 0.781; H 1.146 3.972 -0.606; H 1.565 2.056 -2.074; H 3.054 2.591 -1.287; H 2.940 -1.098 -1.303; H 3.863 0.301 -1.903; H 2.243 -0.058 -2.549; H 2.787 1.422 1.307; H 4.155 1.068 0.244; H 3.203 -0.264 0.947; C 0.841 -1.885 0.957; C 0.886 -2.017 2.470; C -0.309 -1.334 3.108; N -0.493 0.043 2.632; C -1.687 0.607 3.236; C 0.636 0.866 3.040; H 1.775 -2.250 0.510; H 0.069 -2.575 0.567; H 0.894 -3.054 2.836; H 1.808 -1.576 2.865; H -1.217 -1.888 2.850; H -0.233 -1.338 4.209; H -1.594 0.660 4.331; H -1.853 1.617 2.857; H -2.559 -0.007 3.008; H 1.556 0.466 2.624; H 0.737 0.884 4.136; H 0.497 1.883 2.676; C -0.197 -0.743 -2.133; C -1.607 -1.199 -2.468; C -2.602 -0.258 -1.829; N -2.433 -0.176 -0.365; C -3.245 0.934 0.122; C -2.889 -1.417 0.255; H 0.056 0.113 -2.781; H 0.528 -1.529 -2.369; H -1.778 -2.220 -2.109; H -1.832 -1.235 -3.544; H -2.432 0.749 -2.221; H -3.647 -0.525 -2.053; H -3.188 1.000 1.205; H -4.299 0.801 -0.163; H -2.879 1.868 -0.299; H -2.273 -2.254 -0.067; H -3.935 -1.629 -0.008; H -2.814 -1.338 1.338"}}, {"species": "Sc(dmp)2", "name": "bis(3-dimethylaminopropyl)scandium", "formula": "C10H24N2Sc", "spin": "doublet", "⟨S²⟩_in_ωB97M-V": 0.751, "starts_relaxed": {"by the learned potential": 32, "by DFT, until clearly higher": 2}, "in_PBE0-D3(BJ)": {"bonds_to_the_centre": [{"ligand": "dmp", "count": 2, "binds": "by 2 of its 2 possible donor atoms", "distances_Å": {"Sc–C": 2.245, "Sc–N": 2.342}, "sum_of_those_bonds'_orders": 0.92, "ligand's_intrinsic_charge_e": -0.44}], "angles_degrees": {"C–Sc–C": [139], "C–Sc–N": [79, 99], "N–Sc–N": [175]}, "centre's_charge_e": {"intrinsic": 0.88, "Bader": 1.38}, "centre's_intrinsic_spin_population": 0.93, "dipole_moment_D": 0.78, "highest_filled_level_eV": -2.9, "orbital_gap_eV": 2.5, "zero_point_energy_kJ_per_mol": 872.0, "entropy_at_298_K_J_per_mol_K": 548, "strongest_harmonic_infrared_bands_[cm⁻¹,km/mol]": [[872, 106], [1492, 91], [2995, 368], [3001, 214], [3072, 89]], "atoms_Å": "Sc 0.000 0.000 0.000; C -1.653 1.235 0.883; C -2.997 0.538 0.682; C -2.974 -0.375 -0.533; N -1.857 -1.339 -0.492; C -1.778 -2.074 -1.750; C -2.009 -2.274 0.619; H -1.585 2.077 0.164; H -1.601 1.691 1.877; H -3.250 -0.051 1.570; H -3.844 1.224 0.546; H -3.921 -0.923 -0.653; H -2.829 0.229 -1.435; H -1.636 -1.374 -2.573; H -2.692 -2.659 -1.925; H -0.926 -2.755 -1.726; H -1.938 -1.747 1.570; H -2.979 -2.787 0.569; H -1.211 -3.014 0.582; C 1.433 -1.604 0.644; C 2.733 -0.979 1.146; C 2.978 0.380 0.511; N 1.831 1.294 0.675; C 2.045 2.517 -0.090; C 1.617 1.621 2.083; H 1.143 -2.450 1.275; H 1.616 -2.031 -0.363; H 2.699 -0.867 2.234; H 3.628 -1.586 0.951; H 3.885 0.861 0.908; H 3.121 0.253 -0.568; H 2.176 2.270 -1.144; H 1.176 3.169 0.006; H 2.933 3.058 0.267; H 2.530 2.038 2.530; H 1.328 0.731 2.639; H 0.812 2.350 2.166"}}, {"species": "dmp", "name": "3-dimethylaminopropyl radical", "formula": "C5H12N", "smiles": "[CH2]CCN(C)C", "spin": "doublet", "⟨S²⟩_in_ωB97M-V": 0.753}], "notes_on_the_results": {"doubts": ["Without the double hybrid the functionals' values of the reaction energy still span 49 kJ/mol, and no CCSD(T) decides between them."]}, "run_times": ["search over shapes, conformers and spins, with the learned potential OrbMol-v2, 3 runs (18 to 55 atoms): 28 to 337 s each on 4 vCPUs (AMD EPYC, Intel Xeon).", "PBE0-D3(BJ) relaxations and vibrations, in the DFT code (55 atoms): 654 s on 32 vCPUs (AMD EPYC).", "single points in four functionals, with PBE0's charges and bond orders, in the DFT code (55 atoms): 365 s on 32 vCPUs (AMD EPYC).", "PBE0-D3(BJ) relaxations and vibrations, in the DFT code (37 atoms): 1,098 s on 16 vCPUs (AMD EPYC).", "single points in four functionals, with PBE0's charges and bond orders, in the DFT code (37 atoms): 636 s on 16 vCPUs (AMD EPYC).", "PBE0-D3(BJ) relaxations and vibrations, in the DFT code (18 atoms): 72 s on 8 vCPUs (AMD EPYC).", "single points in four functionals, with PBE0's charges and bond orders, in the DFT code (18 atoms): 45 s on 8 vCPUs (AMD EPYC).", "PBE0-D3(BJ) single points of the two unrelaxed fragments, in the DFT code (37 atoms): 47 s on 16 vCPUs (AMD EPYC)."]}